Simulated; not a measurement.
{"molecule": "BH2(OSiMe3)", "what": "The cross section and rate for the ionisation of (trimethylsiloxy)borane by electrons, with its polarisability, in the gas", "formula": "C3H11BOSi", "ligands": {"OSiMe3": "trimethylsiloxo"}, "about": "Each species is calculated as one molecule in vacuum, in its lowest form found. Molecules are chosen to fill series, and some have never been made.", "series": ["The ions of MH2(OSiMe3), in the gas", "The ions of B(OSiMe3)X2, in the gas", "The ions of BH2X, in the gas"], "method": {"structure": "The lowest form found of the neutral, a singlet, from starts that the learned potential OrbMol-v2 proposed. It was relaxed in ωB97X-D3(BJ), in PySCF.", "cross_section": "The binary-encounter-Bethe (BEB) model of Kim and Rudd (Phys. Rev. A 50, 3954), a formula with no fitted constant, on the binding and kinetic energies of Hartree–Fock orbitals from PySCF 2.15.1. Those are in def2-TZVP. The level with the largest share (97%) of the orbital that ωB97X-D3(BJ)'s ion lacks is moved to ωB97M-V's vertical ionisation energy, as is any that lies above that, and the others keep Hartree–Fock's energies, which are often too deep. The rates depend strongly on those levels, so they're rougher than the peak. It's the total over all the ions that a collision gives, but leaves out excitation followed by autoionisation. Orbitals of like energies are listed together. Atoms beyond Ne have that basis uncontracted, and SBKJC core potentials, after Huo and Kim (Chem. Phys. Lett. 319, 576). Ionisation from those cores is left out.", "on_G₀W₀'s_levels": "The same sum, on ωB97X-D3(BJ)'s orbitals in that basis, with their binding energies from PySCF's G₀W₀ (density-fitted, by analytic continuation), and with no level moved. Each estimates a band of the photoelectron spectrum, without spin–orbit coupling, though beyond about 20 eV a real band often breaks up into satellites. Levels that DFT puts deeper than 40 eV only keep DFT's energies, and are marked so. A level's make-up is Löwdin's, in the free atoms' orbitals.", "dipole_and_polarisability": "ωB97M-V without its VV10 term, in PySCF, with all electrons in x2c-TZVPPall and diffuse functions. The polarisability is the electronic part alone, from the dipole in small static fields."}, "checks_against_measurements": ["On 13 measured peak cross sections of main-group molecules (etchants, CO2 and halides of Si, Ga, Ge and Sn), BEB on Hartree–Fock's levels is off by a mean of 1.54 Å² (20.6%), and it misses the limits that were set beforehand (20% in values, 50% in their differences, and 85% of those with the right sign). Its mean signed error is -9.8%, and its largest is 3.71 Å². Its differences between related molecules are 38% off, and 10 of the 11 that are clearly not zero have the right sign. On those 13, BEB on G₀W₀'s levels is off by 22.7%, and misses the limits too. On 7 more (alcohols, oxides of nitrogen and C2H2), which are too few to judge, the two are off by 12.5% and 20.6%, or 16.1% and 19.5% with a rough value for SiMe4.", "The rates, and the cross sections away from the peak, aren't checked.", "On 240 measured photoelectron bands up to 20 eV, of 50 small closed-shell molecules with no metal (matched in order), G₀W₀ is off by a mean of 0.24 eV (1.6%) and at most 1.0 eV, which passes the limit of 3% that was set beforehand. On 58 measured first bands of closed shells, many with heavy atoms, G₀W₀ is off by a mean of 0.15 eV (1.3%) and at most 0.5 eV, which passes the limit of 3% that was set beforehand. Radicals' aren't checked.", "On 16 measured polarisabilities (of hydrides, halides, three metallocenes and OsO4), ωB97M-V is off by a mean of 0.31 Å³ (3.6%), which passes the limit of 6% that was set beforehand, as do its trends. It had no case like this one, so this counts as unchecked."], "vertical_ionisation_energy_eV": {"ωB97M-V": 10.3, "PBE0-D3(BJ)": 9.92, "r²SCAN-D4": 9.64, "B2GP-PLYP-D3(BJ)": 10.35, "CCSD(T)": 10.54}, "Hartree–Fock_orbitals_[binding_eV,kinetic_eV,electrons]": [[11.5, 36.0, 2, "moved to the ionisation energy"], [11.7, 32.2, 2], [12.1, 27.9, 2], [14.3, 38.7, 2], [14.5, 28.0, 4], [14.7, 29.8, 2], [15.1, 29.4, 2], [15.2, 25.7, 2], [15.8, 30.3, 4], [16.0, 26.3, 2], [17.3, 34.3, 2], [20.7, 45.5, 2], [25.2, 33.0, 4], [26.4, 29.2, 2], [36.6, 72.4, 2], [207.3, 296.7, 2], [304.8, 435.9, 6], [559.3, 794.3, 2]], "BEB_cross_section_Å²": {"12 eV": 0.223, "15 eV": 1.2, "20 eV": 4.62, "30 eV": 9.8, "50 eV": 14.1, "70 eV": 15.1, "100 eV": 14.8, "200 eV": 11.7, "500 eV": 6.87, "1000 eV": 4.16}, "its_peak": {"eV": 76, "Å²": 15.2}, "BEB_rate_coefficient_for_Maxwellian_electrons_m³_per_s": {"kT = 2 eV": {"value": 2e-16, "with_the_methods'_highest_and_lowest_ionisation_energies": [1.9e-16, 2.5e-16]}, "kT = 3 eV": {"value": 2e-15, "with_the_methods'_highest_and_lowest_ionisation_energies": [2e-15, 2.3e-15]}, "kT = 5 eV": {"value": 1.6e-14, "with_the_methods'_highest_and_lowest_ionisation_energies": [1.6e-14, 1.7e-14]}, "kT = 10 eV": {"value": 9.5e-14, "with_the_methods'_highest_and_lowest_ionisation_energies": [9.4e-14, 9.8e-14]}}, "on_G₀W₀'s_levels": {"G₀W₀_levels_[binding_eV,kinetic_eV,electrons,make-up]": [[10.8, 40.2, 2, "34% O 2p, 30% H 1s"], [11.0, 33.7, 2, "63% C 2p"], [11.5, 28.4, 2, "51% C 2p, 20% H 1s"], [13.3, 42.6, 2, "46% O 2p, 26% C 2p"], [13.8, 27.4, 2, "58% C 2p, 39% H 1s"], [13.8, 32.3, 4, "43% C 2p, 30% H 1s"], [14.4, 28.5, 4, "48% C 2p, 32% H 1s"], [14.7, 28.4, 2, "47% C 2p, 25% H 1s"], [14.9, 27.7, 2, "31% H 1s, 31% C 2p"], [15.1, 24.8, 2, "51% C 2p, 24% H 1s"], [15.9, 30.7, 2, "25% H 1s, 21% C 2p"], [18.8, 44.9, 2, "56% O 2p"], [22.3, 33.8, 4, "52% C 2s, 37% H 1s"], [23.3, 29.6, 2, "48% C 2s, 32% H 1s"], [31.0, 73.0, 2, "71% O 2s"], [186.8, 296.2, 2, "99% B 1s", "DFT's"], [279.0, 435.5, 6, "99% C 1s", "DFT's"], [523.0, 793.8, 2, "100% O 1s", "DFT's"]], "BEB_cross_section_Å²": {"12 eV": 0.271, "15 eV": 1.6, "20 eV": 5.57, "30 eV": 11.2, "50 eV": 15.8, "70 eV": 16.7, "100 eV": 16.2, "200 eV": 12.7, "500 eV": 7.42, "1000 eV": 4.48}, "its_peak": {"eV": 73, "Å²": 16.7}, "BEB_rate_coefficient_for_Maxwellian_electrons_m³_per_s": {"kT = 2 eV": 2.4e-16, "kT = 3 eV": 2.5e-15, "kT = 5 eV": 1.9e-14, "kT = 10 eV": 1.1e-13}, "agreement": "Its first level, at 10.78 eV, is 5% above ωB97M-V's vertical ionisation energy. Its peak is 10% above that on Hartree–Fock's levels, and its rate at kT = 3 eV is 21% above theirs."}, "in_ωB97M-V": {"dipole_moment_D": 1.78, "mean_polarisability_Å³": 12.0}, "atoms_in_ωB97X-D3(BJ)_Å": "B 0.000 0.000 0.000; H -0.393 0.947 -0.632; H 0.753 -0.806 -0.493; C -1.778 -1.988 2.940; Si -0.124 -1.275 2.470; C 0.642 -0.353 3.894; C 1.021 -2.604 1.841; O -0.418 -0.141 1.270; H -2.244 -2.505 2.086; H -2.466 -1.197 3.275; H -1.671 -2.717 3.760; H 1.606 0.094 3.603; H 0.826 -1.030 4.744; H -0.019 0.457 4.239; H 1.205 -3.344 2.637; H 1.994 -2.189 1.534; H 0.592 -3.135 0.978", "run_times": ["ωB97X-D3(BJ) relaxations of a neutral species, with its vibrations, and its single points in four functionals and with spin–orbit coupling, and its ions at that structure, its Hartree–Fock orbitals and its dipole in small fields, in PySCF (17 atoms): 416 s on 8 vCPUs (AMD EPYC).", "ωB97X-D3(BJ) single points of a neutral and its cation, with the neutral's Hartree–Fock orbitals and G0W0 levels, in PySCF (17 atoms): 89 s on 4 vCPUs (Intel Xeon)."]}